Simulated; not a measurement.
{"material": "amorphous Zn₄₇In₂₉Sn₁₇Ga₇ oxide", "family": "amorphous oxide semiconductors", "design": {"base": "Zn", "second": "Sn", "second_percent": 17, "third": "Ga", "third_percent": 7, "fourth": "In", "fourth_percent": 29}, "nominal_atomic_percent": {"Ga": 2.98, "In": 12.34, "O": 57.45, "Sn": 7.23, "Zn": 20.0}, "method": "One cell of this glass, which learned potentials quenched from the melt and DFT then relaxed. One cell's values scatter about the glass's. Springs kept the hot anions from pairing. So fast a quench leaves more disorder than a real glass has, and the composition may really crystallise or unmix. VASP then calculated the cells in r²SCAN+rVV10 at one k-point, without spin. A cell counts as relaxed if no force is over 0.15 eV/Å. A learned potential proposes how the ions follow a strain or a field, and directions in which it slides are pinned. That can leave one cell's modulus a fifth too high. The moduli are Voigt's averages, an upper bound. Neighbours are counted within 1.32 times the cation's usual distance to its three nearest anions, and their means are over the cations. The mean bond length averages each kind of bond's median. The formation energy is from the elements' crystals and molecules, whose runs had their own cutoff and k-meshes, with no correction. The electrons' responses are plain r²SCAN's. ε∞ is from our DFT code, by perturbation theory on a 3×3×3 mesh, with the cells as VASP had relaxed them. The ions' part of κ is VASP's, with Born charges from a finite field at one k-point. The spectrum is VASP's, of independent electrons on a 3×3×3 mesh, with the empty bands raised by HSE06's shift. Tauc's line is fitted where α is 30,000 to 200,000 per cm, and no gap is given where it ends well below the cells' lowest transitions. The index is at 633 nm, from our DFT code's ε∞, with that spectrum's dispersion.", "check_against_measurements": {"summary": "Against measurements on dense films and bulk glasses of oxides and oxynitrides, this method's mean error, and its root-mean-square error in a change, were: density 1% low and 5% (45 cases); Young's modulus 18% low and 21% (29 cases); index 1% high and 3% (34 cases); dielectric constant κ 3% low and 37% (76 cases); Tauc gap 13% low and 23% (31 cases, and 1 with no value). Over amorphous materials of all sorts, they were 1% high and 2% for 50 bond lengths, and 1% high and 13% for 53 coordination numbers. No formation energy or thermal conductivity was compared. Those cases had ε∞ from VASP's finite field at one k-point, so the index and κ with our DFT code's ε∞ haven't been compared with measurements.", "properties": {"density": {"bar": "met", "least_change_taken_as_resolved": "12%"}, "Young's modulus": {"bar": "missed, with an error in a change of 21% (23% among films), against a bar of 11% and 64% for predicting no change", "least_change_taken_as_resolved": "26%"}, "refractive index": {"bar": "missed, with an error in a change of 4.1% among films, against a bar of 3.5% and 19% for predicting no change", "least_change_taken_as_resolved": "7%"}, "dielectric constant κ": {"bar": "missed, with an error in a change of 37% (45% among films), against a bar of 15% and 90% for predicting no change", "least_change_taken_as_resolved": "57%"}, "mean bond length": {"bar": "missed, with an error in a change of 2.7% among films, against a bar of 2% and 22% for predicting no change", "least_change_taken_as_resolved": "4%"}, "mean coordination number": {"bar": "missed, with an error in a change of 13% (15% among films), against a bar of 10% and 69% for predicting no change", "least_change_taken_as_resolved": "17%"}}}, "atoms_in_the_cell": {"Ga": 3, "In": 11, "O": 57, "Sn": 8, "Zn": 20}, "density_g_per_cm3": 6.081, "youngs_modulus_gpa": 100.693, "mean_coordination": 4.786, "mean_bond_length_angstrom": 2.049, "formation_energy_ev_per_atom": -1.675, "static_dielectric_constant": 13.485, "refractive_index": 2.134, "bulk_modulus_gpa": 87.777, "shear_modulus_gpa": 38.468, "electronic_dielectric_constant": 4.269, "hse06_gap_between_levels_at_gamma_ev": 2.257, "failures": [], "structure_from_the_learned_potential": {"cubic_cell_side_angstrom": 10.864, "positions_angstrom": {"Ga": [[0.331, 6.762, 3.84], [2.831, 7.093, 1.972], [9.034, 1.674, 9.047]], "In": [[2.355, 3.816, 4.675], [1.419, 1.239, 10.45], [6.62, 9.046, 8.802], [9.441, 4.299, 3.619], [6.353, 1.092, 6.652], [6.576, 2.098, 3.476], [8.31, 10.409, 3.631], [9.776, 1.879, 6.178], [3.277, 6.124, 8.175], [8.054, 7.084, 5.065], [8.654, 6.417, 9.832]], "O": [[0.218, 0.317, 6.822], [2.271, 6.49, 9.943], [1.29, 3.298, 10.58], [0.653, 10.362, 4.1], [8.786, 9.077, 5.137], [7.924, 2.377, 10.318], [10.477, 8.725, 7.636], [4.579, 6.158, 1.487], [7.711, 3.647, 2.638], [0.728, 4.972, 4.007], [2.105, 4.382, 7.789], [5.028, 2.795, 2.319], [7.775, 7.467, 8.298], [3.089, 9.804, 8.8], [4.48, 3.99, 9.88], [3.402, 7.9, 3.498], [5.973, 9.258, 2.192], [5.475, 10.305, 7.609], [0.929, 2.226, 5.189], [6.329, 2.73, 5.429], [9.782, 5.916, 0.601], [7.551, 4.815, 8.826], [0.322, 8.59, 10.533], [7.457, 7.669, 0.487], [3.774, 10.731, 2.971], [5.67, 10.097, 10.544], [0.879, 7.629, 2.256], [10.325, 5.711, 8.583], [10.3, 2.908, 2.21], [9.085, 3.692, 5.544], [9.781, 6.312, 6.082], [8.244, 10.012, 9.805], [2.054, 2.611, 2.856], [2.345, 7.574, 7.135], [9.429, 1.185, 4.185], [2.098, 5.429, 1.482], [6.49, 6.728, 3.707], [5.071, 8.461, 5.574], [7.624, 0.713, 1.909], [6.529, 0.213, 4.583], [3.433, 2.52, 6.097], [4.766, 4.869, 7.332], [4.942, 7.589, 8.346], [9.086, 9.259, 1.995], [2.529, 1.569, 8.464], [2.949, 10.3, 5.843], [3.441, 0.763, 0.269], [0.856, 7.97, 5.083], [10.476, 0.696, 9.626], [7.174, 5.576, 6.222], [8.286, 1.024, 7.441], [9.915, 3.1, 8.047], [0.766, 0.383, 1.495], [9.358, 6.433, 3.441], [3.078, 8.509, 0.75], [5.383, 2.006, 8.396], [4.148, 4.966, 4.394]], "Sn": [[0.417, 1.35, 3.245], [3.873, 8.965, 7.128], [8.942, 4.84, 7.196], [3.758, 3.22, 8.078], [10.641, 9.47, 5.825], [4.279, 9.958, 1.178], [7.484, 9.848, 0.769], [2.061, 1.077, 6.525]], "Zn": [[3.532, 1.68, 2.094], [3.405, 5.084, 0.089], [6.138, 7.232, 1.887], [8.52, 2.501, 1.254], [6.277, 6.159, 7.898], [0.573, 4.114, 8.994], [4.9, 4.631, 2.562], [1.022, 3.861, 1.553], [9.009, 7.271, 1.751], [5.651, 4.455, 5.621], [0.267, 9.381, 1.483], [0.673, 6.595, 0.259], [5.131, 9.772, 4.134], [4.691, 6.888, 4.525], [4.366, 0.414, 9.24], [10.139, 9.663, 9.256], [0.374, 6.99, 7.252], [2.295, 9.318, 4.127], [2.164, 8.515, 9.825], [6.385, 3.344, 9.614]]}}, "structure_relaxed_by_dft": {"cubic_cell_side_angstrom": 10.822, "positions_angstrom": {"Ga": [[0.309, 6.704, 3.826], [2.888, 7.076, 1.956], [8.949, 1.595, 9.025]], "In": [[2.383, 3.794, 4.598], [1.4, 1.238, 10.403], [6.603, 9.016, 8.788], [9.328, 4.292, 3.616], [6.309, 1.071, 6.607], [6.411, 2.03, 3.423], [8.232, 10.371, 3.631], [9.753, 1.866, 6.173], [3.291, 6.06, 8.234], [7.959, 7.037, 5.025], [8.671, 6.42, 9.777]], "O": [[0.229, 0.288, 6.8], [2.298, 6.486, 9.962], [1.251, 3.288, 10.567], [0.626, 10.309, 4.091], [8.702, 9.015, 5.121], [7.849, 2.354, 10.286], [10.496, 8.645, 7.621], [4.598, 6.125, 1.483], [7.538, 3.719, 2.646], [0.69, 4.913, 3.983], [2.087, 4.354, 7.761], [4.981, 2.96, 2.295], [7.788, 7.475, 8.237], [3.028, 9.746, 8.722], [4.43, 3.929, 9.855], [3.493, 7.993, 3.445], [5.998, 9.24, 2.183], [5.441, 10.243, 7.575], [0.933, 2.212, 5.167], [6.32, 2.702, 5.374], [9.747, 5.873, 0.614], [7.53, 4.817, 8.806], [0.276, 8.518, 10.517], [7.464, 7.698, 0.419], [3.877, 0.04, 2.938], [5.649, 10.089, 10.504], [0.92, 7.624, 2.291], [10.313, 5.686, 8.538], [10.173, 2.907, 2.214], [9.028, 3.661, 5.53], [9.727, 6.281, 6.034], [8.215, 10.074, 9.738], [1.999, 2.597, 2.816], [2.434, 7.427, 7.009], [9.376, 1.168, 4.185], [2.086, 5.416, 1.521], [6.42, 6.534, 3.584], [5.134, 8.358, 5.575], [7.552, 0.767, 1.915], [6.456, 0.177, 4.578], [3.451, 2.471, 6.045], [4.765, 4.828, 7.355], [4.943, 7.555, 8.388], [9.051, 9.269, 1.991], [2.491, 1.544, 8.408], [2.981, 10.211, 5.781], [3.416, 0.788, 0.231], [0.839, 7.917, 5.082], [10.445, 0.674, 9.573], [7.117, 5.554, 6.197], [8.241, 0.968, 7.386], [9.841, 3.065, 8.034], [0.731, 0.388, 1.481], [9.287, 6.432, 3.415], [3.067, 8.538, 0.761], [5.364, 1.987, 8.344], [4.14, 4.957, 4.401]], "Sn": [[0.388, 1.344, 3.231], [3.883, 8.877, 7.101], [8.908, 4.821, 7.169], [3.724, 3.177, 8.034], [10.552, 9.413, 5.816], [4.279, 9.982, 1.198], [7.476, 9.875, 0.753], [2.072, 1.03, 6.463]], "Zn": [[3.529, 1.828, 1.974], [3.463, 4.98, 0.23], [6.097, 7.281, 1.78], [8.43, 2.55, 1.259], [6.262, 6.154, 7.882], [0.552, 4.062, 8.962], [5.491, 4.78, 2.707], [0.945, 3.884, 1.571], [8.987, 7.281, 1.722], [5.598, 4.399, 5.637], [0.283, 9.343, 1.495], [0.696, 6.527, 0.285], [5.024, 9.714, 4.144], [4.625, 6.831, 4.536], [4.335, 0.396, 9.19], [10.106, 9.604, 9.211], [0.44, 6.914, 7.178], [2.204, 9.191, 4.141], [2.135, 8.491, 9.813], [6.334, 3.342, 9.567]]}}, "run_times": ["r²SCAN response to a field in our DFT code, 4 runs (99 to 101 atoms): 30 to 40 s each on one H100."]}